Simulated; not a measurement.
{"formula": "KMoTeO6", "space_group": "P-31c", "property": "refractive index and optical absorption", "method": {"name": "r²SCAN by independent particles, moved to HSE06's gap, without excitons, local fields, phonons or spin–orbit coupling", "program": "dft", "known_error": "We have no test on magnets, and in our tests on 54 other crystals with direct gaps over 1.2 eV, it missed the refractive index measured below the gap by 3% on average."}, "notes": ["Spin–orbit coupling, which is left out, may change the gap and this spectrum.", "The onsets share the error of HSE06's gap. In our one test on a magnet of a 4d or 5d metal HSE06's gap was about 2 eV wider than the measured one, and in 44 magnetic insulators of 3d metals it missed by 0.7 eV on average.", "The remaining notes are on the crystal's structure and ground state.", "r²SCAN can choose the wrong magnetic order, or give one to a crystal that really has none."], "caution": "Some of these results are doubtful; see the notes after them.", "values": {"refractive_index_at_long_wavelengths": 2.1, "electronic_permittivity": 4.42, "refractive_index_at_589_nm": 2.91, "refractive_index_at_589_nm_by_polarisation": {"across c": 3.31, "along c": 1.87}, "birefringence_at_long_wavelengths": 0.457, "birefringence_at_589_nm": 1.454, "abbe_number": null, "onset_of_direct_absorption_at_1_per_μm_eV": 2.11, "onset_above_band_gap_eV": 0.3, "onset_of_direct_absorption_at_10_per_μm_eV": 2.16, "direct_absorption_at_589_nm_per_μm": 0, "efficiency_of_an_ideal_solar_cell_0.5_μm_thick_by_direct_absorption_percent": 16.4}, "structure": {"cell": {"a": 5.306, "c": 11.668}, "sites": [["K", "2b", 0, 0, 0], ["Mo", "2c", "1/3", "2/3", 0.25], ["Te", "2d", "2/3", "1/3", 0.25], ["O", "12i", 0.0012, 0.4056, 0.6549]], "relaxed_in": "r²SCAN", "starting_structure": "a calculated one from the Alexandria database"}, "ground_state": {"method": "r²SCAN", "program": "dft", "energy_above_hull_meV_per_atom": 92, "magnetic_order": "antiferromagnetic", "kind_of_order_is_decided_in_this_method": false}, "notes_on_the_results": {"notes": ["Every transition is moved up by 1.19 eV, which makes the least direct gap 2.11 eV, as in HSE06. The band gap in HSE06 is 1.80 eV, and without phonons nothing is absorbed between the two.", "The transition across r²SCAN's least direct gap is weak: its Kane energy 2|p|²/m is 0.05 eV, as a mean over polarisations (0.08 across c and 0.00 along c). Several states lie at each end, and the Kane energy is summed over those at one end. The first transition at that point whose mean Kane energy is 1 eV or more lies 2.23 eV higher. But absorption is strong just above that gap, so the transition across the least direct gap doesn't describe the edge.", "Some polarisation reaches 1 per μm at 2.11 eV, but from 3.53 to 4.11 eV none does, and only at 4.42 eV do they all. By axis, it is first reached at 2.11 eV across c and 4.42 eV along c. In between, the strongest absorption falls back to 0.00 per μm, at 3.79 eV.", "Up to 9 eV, the mean ε₂, smoothed by 0.1 eV, has 6 peaks, of which the lowest in energy and the most prominent are 4.6 at 2.3 eV, 2.9 at 2.9 eV, 4.4 at 6.0 eV and 2.7 at 7.5 eV.", "The mean index doesn't rise from 656 nm to 486, where it is 2.41 and 1.86, so it has no Abbe number.", "Sunlight (AM1.5G) offers 19.6 mA/cm² above the band gap of 1.80 eV, of which a film 500 nm thick on a mirror, with no reflection at its front, absorbs 11.9 by direct transitions. With only the radiative loss of a perfect absorber with that gap, a film's efficiency would be 16.4%. With so indirect a gap a real film also absorbs with a phonon's help, as silicon does, and could be far more efficient. That is as uncertain as the absorption near the edge.", "The shift exceeds the gap that it corrects, so the strength of the absorption near the edge is uncertain. Where that absorption is strong, the index is uncertain too, even at long wavelengths. In a magnet one shift for all transitions is crude, and those within an ion's own shell, which colour many such crystals, are missing. Its magnetic order, with its orbitals, has less symmetry than the given structure, and so adds to any difference between polarisations. Domains, or warmth, would average that part out. If p, d or f levels of Te form a band edge, spin–orbit coupling mixes them, which can brighten a weak or forbidden transition, though not one that parity forbids, and can shrink the spread between polarisations.", "The order of its spins splits polarisations that the given structure makes alike, so the spread of the onsets is unsure, and the birefringence may owe something to that order.", "A weaker band lies below the main absorption, and the onset at 1 per μm may be either's.", "The remaining notes are on the crystal's structure and ground state.", "The magnetic order is undecided, since the states that were compared may fill their orbitals differently.", "In its magnetic order, a distortion shifts atoms by up to 0.02 Å, which is averaged out in the structure that is given.", "Without a U, the gap in r²SCAN of a compound with moments on an open d shell can be several times too narrow."]}, "run_times": {"this_property": ["HSE06 single point with band energies (36 atoms, 15 k-points, bands at 9 k-points, spin-polarised): 80 s on 32 vCPUs (Intel Xeon).", "r²SCAN single point with independent-particle optics (36 atoms, 64 k-points, 32-point k-mesh for the optics, 287 bands, k·p interpolation between the k-points, spin-polarised): 1.9 min on 16 vCPUs (AMD EPYC).", "r²SCAN single point with independent-particle optics (36 atoms, 64 k-points, 1 k-point for the optics, 68 empty bands, spin-polarised): 1.7 min on 16 vCPUs (Intel Xeon).", "Together these used 1.7 vCPU-hours."]}}